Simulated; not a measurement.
{"material": "amorphous Zr₉₅Ti₅ oxide", "nominal_atomic_percent": {"O": 66.67, "Ti": 1.67, "Zr": 31.67}, "how_its_cells_were_made": "The learned potential PET-MAD-S 1.6 cooled 6 melts of about 99 atoms (starting temperature 3500 to 3800 K) at 78 to 240 K/ps, with its pressure corrected to DFT's, to 45% of their starting temperature, and then to 300 K in a few ps. VASP, in r²SCAN+rVV10 without spin, then relaxed each glass's atoms and volume at 0 K. Springs kept the hot anions from pairing. So fast a quench leaves more disorder than a real glass has, and the composition may really crystallise or unmix.", "cell": "Number 4 of 6. One cell's values scatter about the glass's.", "atoms_in_the_cell": {"O": 66, "Ti": 2, "Zr": 31}, "structure": {"method": "A learned potential's quench, last relaxed in r²SCAN+rVV10 by our DFT code.", "cubic_cell_side_angstrom": 10.541, "positions_angstrom": {"O": [[10.1, 10.33, 4.92], [2.89, 4.38, 7.83], [5.12, 1.13, 7.73], [2.13, 9.32, 3.72], [6.44, 3.23, 4.35], [3.55, 2.52, 5.86], [1.06, 8.4, 5.98], [4.81, 8.45, 0.9], [1.44, 1.43, 4.52], [5.58, 3.54, 1.86], [2.82, 6.68, 6.61], [5.6, 10.09, 9.68], [5.22, 8.37, 6.01], [3.68, 4.05, 3.7], [9.98, 0.2, 7.54], [10.44, 2.62, 10.08], [7.87, 2.58, 9.65], [6.76, 7.8, 2.44], [2.12, 5.43, 1.52], [7.17, 5.29, 9.94], [5.06, 5.86, 5.11], [8.66, 10.25, 0.28], [5.21, 6.16, 7.79], [3.98, 8.52, 8.37], [7.54, 0.37, 8.29], [0.95, 7.82, 1.89], [6.33, 1.18, 0.72], [9.3, 8.63, 2.64], [7.59, 5.53, 4.66], [9.92, 5.61, 1.84], [4.38, 8.52, 3.65], [8.53, 2.69, 1.93], [2.29, 9.88, 1.09], [0.55, 0.1, 9.95], [6.8, 10.36, 2.69], [6.54, 10.52, 5.81], [7.15, 8.04, 7.78], [1.18, 3.15, 2.63], [9.98, 7.85, 10.18], [7.53, 2.41, 6.59], [2.34, 6.77, 3.9], [0.22, 0.72, 1.99], [7.3, 7.85, 10.38], [9.57, 7.14, 7.34], [1.49, 2.14, 7.73], [7.66, 8.02, 4.88], [9.82, 5.15, 9.81], [5.26, 3.72, 7.01], [7.35, 5.41, 1.96], [8.19, 1.37, 4.1], [2.57, 7.54, 10.39], [1.51, 4.77, 5.32], [2.38, 3.41, 10.12], [3.32, 2.09, 1.65], [4.56, 6.01, 2.12], [3.12, 0.92, 9.61], [10.18, 4.52, 7.08], [9.93, 2.16, 5.82], [2.92, 10.25, 6.32], [4.94, 1.19, 3.95], [10.23, 6.65, 4.45], [9.73, 3.99, 4.07], [7.52, 5.2, 7.39], [5.17, 3.06, 9.49], [4.53, 5.48, 10.1], [1.3, 6.03, 8.73]], "Ti": [[5.94, 4.66, 8.48], [6.3, 1.54, 9.46]], "Zr": [[8.56, 4.1, 0.55], [6.18, 9.14, 4.12], [3.47, 4.73, 5.8], [1.12, 0.62, 6.34], [8.54, 0.63, 6.11], [3.57, 9.52, 10.13], [3.33, 6.56, 8.68], [0.8, 3.92, 8.64], [8.49, 6.79, 3.15], [6.01, 6.56, 0.75], [0.72, 6.42, 0.28], [0.64, 6.44, 6.45], [6.75, 1.89, 2.67], [3.14, 8.45, 5.4], [8.54, 6.87, 8.96], [10.13, 1.97, 3.59], [0.95, 5.07, 3.34], [5.82, 4.91, 3.46], [3.11, 2.09, 3.69], [9.33, 0.93, 9.34], [6.65, 6.71, 6.2], [6.79, 9.58, 0.84], [0.31, 8.66, 4.06], [8.7, 3.9, 5.83], [1.63, 1.56, 0.53], [3.03, 7.79, 2.25], [3.53, 2.41, 8.2], [10.54, 9.46, 0.99], [5.61, 1.96, 5.81], [3.72, 4.12, 1.09], [5.83, 9.55, 7.65]]}}, "density": {"method": "The volume that VASP's r²SCAN+rVV10 gave after the learned potential's quench.", "known_error": "It was 4% from the measured density (root mean square) in 45 oxide glasses and dense films.", "g_per_cm3": 5.64}, "thermal_conductivity": {"method": "Calculated by the harmonic theory of Allen and Feldman, in r²SCAN+rVV10 without spin, by our plane-wave PAW DFT code. That relaxed the cell's atoms again at its volume, to 0.003 eV/Å, and found its force constants by perturbation theory, at 500 eV and Γ. They were interpolated to 4×4×4 wavevectors, with the long-ranged forces of the Born charges. A mode's diffusivity sums its couplings to the others by the heat flux, and we gave that sum's delta function a Gaussian's standard deviation of 1.2 meV, which is four spacings of the lower half of the modes. The modes have Bose–Einstein statistics, and the structure is frozen at every temperature. Anharmonicity, the long free paths of sound waves, any electrons' heat and a film's interfaces are left out.", "known_error": "It usually reads low, and it failed its check on films. For about 55 bulk oxide glasses at room temperature, it gave a median 0.8 of the measured value, and 0.65 to 1.1 for eight in ten. About a quarter of those were measured as diffusivities, which we multiplied by our own heat capacities. For 19 oxide and nitride films the median was 0.8 too, but that range was 0.5 to 1.6, and it predicted the changes between one laboratory's films no better than assuming none. In–Zn and In–Ga–Zn oxides read 0.45 to 0.75, and no oxide of Hf or Zr could be checked. Other temperatures are nearly unchecked, and the cold values can be much lower still, as Si₃N₄'s was at 100 K.", "at_300_k_w_per_m_k": 1.08, "along_x_y_and_z_at_300_k_w_per_m_k": [1.13, 1.01, 1.09], "by_temperature_w_per_m_k": {"100 K": 0.49, "150 K": 0.719, "200 K": 0.883, "250 K": 0.997, "300 K": 1.08, "400 K": 1.17, "500 K": 1.22, "600 K": 1.25}}, "dielectric_response": {"method": "Perturbation theory in r²SCAN+rVV10 by our DFT code, on a shifted 2×2×2 mesh, with the ions' part from the harmonic modes at Γ. One soft mode can dominate that part in a cell.", "known_error": "These weren't themselves checked against measurements. In 356 oxide cells both constants were a median 2% above those of a method in VASP, whose static constant erred by about 25% against measured oxides. That one was 1.6 to 1.8 times too high for five of nine films with much La or Zr, and only 0.4 to 0.6 of the four highest measured constants, those of Nb₂O₅, SrTa₂O₆, LaLuO₃ and a bismuth borate.", "electronic_dielectric_constant": 4.97, "static_dielectric_constant": 26.5, "mean_born_charges_e": {"O": -2.59, "Ti": 4.72, "Zr": 5.2}}, "notes_on_the_results": {"remarks": ["1 of the 6 melts showed Bragg peaks at first, and ended amorphous only when cooled again, faster."]}, "run_times": ["r²SCAN+rVV10 relaxation, perturbation theory with a field and Allen–Feldman sums in our DFT code (99 atoms): 533 s on 16 vCPUs (AMD EPYC)."]}